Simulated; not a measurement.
{"material": "NiAl on ZnO(10-10)", "family": "contacts to zinc oxide and gallium oxide", "design": {"semiconductor": "ZnO", "face": "(10-10)", "contact": "NiAl"}, "name": "NiAl on ZnO(10-10)", "semiconductor": "ZnO", "semiconductor_face": "(10-10)", "contact": "NiAl", "contact_structure": "CsCl type", "contact_space_group": "Pm-3m", "spin": "none, so any magnetic order is left out", "terminating_element": null, "segregated_element": null, "method": "Periodic cells of alternating semiconductor and contact, each with two interfaces and its own orientation of the contact, which takes the strain. The learned potential PET-MAD chose each cell's endings and arrangement. Our DFT code then relaxed all but the semiconductor's middle in r²SCAN (PAW, 480 eV). A barrier joins r²SCAN's Fermi level to the bulk's HSE06 band edges through the electrostatic potential in that middle, with spin–orbit coupling in the valence edge. It and the interface energy are means of the cell's two interfaces. The interface energy is against the bulk semiconductor and the strained contact, whose strain energy is the learned potential's, at the chemical potentials given, which are in the middle of any range that is left free, and against the pure element for any added atoms. That with no reservoir has each cell at the potentials that favour it least, of those that the two crystals allow. A relaxation has settled once its forces are under 0.12 eV/Å and the next step promises under 0.03 eV, or once they are under 0.35 eV/Å and two steps have gained under 0.03 eV.", "check_against_measurements": {"summary": "This method failed its comparison with measurements on such contacts. Against published electron barriers of 28 contacts on ZnO and β-Ga₂O₃, it was 0.57 eV off (root mean square), and 0.28 eV too low on average. The difference between two contacts was 0.75 eV off, which is worse than the 0.25 eV of predicting none, as it makes barriers vary with the metal far more than measured ones do. Compounds and interface energies are unchecked. That comparison came before the search was made to favour stoichiometric faces, and a rerun of most of its cases was still worse than predicting none. The calculated gaps of ZnO and β-Ga₂O₃ are only 2.50 and 4.19 eV, against a measured 3.35 (as quoted in Allen's thesis, University of Canterbury, 2008) and 4.88 (as quoted by Mock et al., Physical Review B 96, 245205, 2017), so hole barriers are probably too low. So these values are this method's, and aren't known to be a real contact's.", "properties": {}}, "notes": ["every interface is clean and at 0 K; the search lets the outer 3 to 4 Å of each crystal mix, which for a reactive metal can take up most or all of the contact, as that may be only 11 Å thick", "the search is short and can miss the lowest arrangement, and the barriers have no image lowering or band bending", "the k-mesh is shifted to leave out the zone's centre, so states at a band's very edge aren't sampled; a negative barrier means that the Fermi level lies in the band, and its size is rough", "VASP supplied the band edges' small steps from the k-mesh to the true extrema, and the spin–orbit shift", "in choosing the cells, any more or less O than a stoichiometric face has was priced at whichever end of the semiconductor's range of chemical potentials favours it least"], "caution": "Some of these results are doubtful; see the notes after them.", "electron_barrier_eV": -0.13, "hole_barrier_eV": 2.63, "hse06_band_gap_eV": 2.5, "interface_energy_J_per_m2": -0.34, "interface_energy_with_no_reservoir_J_per_m2": 0.75, "values_are": "means over the cells", "cells_without_a_result": 0, "barrier_standard_error_eV": 0.27, "barrier_standard_error_is": "from the 0.27 eV by which such a contact's cells usually scatter", "chemical_potentials_against_the_elements_eV": {"Zn": -1.64, "O": -1.64, "Ni": -0.68, "Al": -0.68}, "cells": [{"contact_face": "(210)", "contact_strains_percent": [-0.9, -6.8], "area_angstrom2": 67.7, "formula": "Al40Ni36O66Zn62", "electron_barrier_eV": -0.13, "hole_barrier_eV": 2.63, "interface_energy_J_per_m2": -0.34, "rough_electron_barriers_at_the_semiconductors_upper_and_lower_faces_from_the_field_in_its_middle_eV": [0.06, -0.32], "k_mesh": [4, 2, 1], "largest_force_eV_per_angstrom": 0.098, "relaxation_settled": true, "thickest_mixed_layer_angstrom": 1.1, "contact_atoms": 76, "contact_atoms_over_3.6_angstrom_from_the_semiconductors": 45, "structure_from_the_learned_potential": {"lattice_angstrom": [[3.239, 5.226, 0.0], [-9.716, 5.226, 0.0], [4.36, -1.356, 36.164]], "species": ["Al", "Al", "Al", "Al", "Ni", "Ni", "Ni", "Ni", "Al", "Al", "Al", "Al", "Ni", "Ni", "Ni", "Ni", "Al", "Al", "Al", "O", "Zn", "Zn", "O", "O", "O", "Zn", "O", "Al", "Zn", "O", "O", "Zn", "Zn", "Zn", "Zn", "O", "O", "O", "O", "O", "O", "Zn", "Zn", "Zn", "Zn", "Zn", "O", "Zn", "O", "Zn", "O", "Zn", "O", "Zn", "O", "Zn", "O", "Zn", "O", "Zn", "O", "Zn", "O", "Zn", "O", "Zn", "O", "Zn", "O", "Zn", "O", "Zn", "O", "Zn", "O", "Zn", "O", "Zn", "O", "Zn", "O", "Zn", "O", "Zn", "O", "Zn", "O", "Zn", "O", "Zn", "O", "Zn", "O", "Zn", "O", "Zn", "O", "Zn", "O", "Zn", "O", "Zn", "O", "Zn", "O", "Zn", "O", "Zn", "O", "Zn", "Zn", "Zn", "O", "O", "Zn", "O", "O", "O", "Zn", "Zn", "O", "Zn", "Zn", "O", "O", "O", "Zn", "O", "Zn", "Zn", "Zn", "O", "O", "O", "Zn", "Zn", "Zn", "Zn", "O", "O", "O", "O", "O", "O", "Al", "O", "Zn", "Zn", "O", "Al", "Al", "Al", "Al", "Ni", "Ni", "Ni", "Al", "Al", "Al", "Ni", "Ni", "Ni", "Ni", "Ni", "Al", "Al", "Al", "Al", "Ni", "Ni", "Ni", "Ni", "Al", "Al", "Al", "Al", "Ni", "Ni", "Ni", "Ni", "Al", "Al", "Al", "Al", "Ni", "Ni", "Ni", "Ni", "Al", "Al", "Al", "Al", "Ni", "Ni", "Ni", "Ni", "Al", "Al", "Al", "Al", "Ni", "Ni", "Ni", "Ni"], "cartesian_positions_angstrom": [[2.356, 5.449, -13.498], [-4.907, 9.351, -13.497], [-2.494, 8.103, -13.445], [-0.129, 6.83, -13.405], [-8.29, 6.341, -12.849], [-1.104, 2.452, -12.844], [-3.515, 3.907, -12.77], [-5.861, 5.127, -12.689], [-6.112, 7.368, -12.128], [-1.369, 4.738, -12.099], [-3.643, 6.191, -12.049], [1.106, 3.307, -11.924], [0.812, 5.597, -11.678], [-6.393, 9.674, -11.622], [-4.063, 8.528, -11.379], [-1.622, 7.532, -11.253], [-0.801, 1.484, -10.391], [-5.345, 4.751, -10.375], [-8.038, 5.872, -10.33], [0.928, 2.374, -10.302], [-0.675, 5.996, -9.815], [-5.856, 8.329, -9.538], [-9.581, 5.44, -9.427], [-1.609, 2.763, -9.504], [-6.549, 5.704, -9.398], [-3.056, 7.567, -9.374], [-3.874, 4.873, -9.347], [-3.287, 3.169, -9.228], [0.099, 3.819, -9.205], [-6.41, 8.431, -7.649], [-3.261, 8.343, -7.568], [-6.524, 5.14, -7.475], [-6.51, 10.424, -7.441], [-0.029, 5.43, -7.389], [-3.325, 5.209, -7.351], [-3.273, 3.194, -7.408], [0.112, 3.392, -7.293], [-8.105, 5.83, -6.572], [-4.954, 5.822, -6.53], [1.648, 5.916, -6.536], [-1.715, 5.854, -6.492], [-8.003, 7.817, -6.578], [-1.529, 2.666, -6.556], [-4.895, 7.804, -6.548], [-1.686, 7.829, -6.484], [-1.62, 5.203, -4.604], [-1.623, 3.241, -4.674], [1.622, 5.217, -4.652], [1.646, 3.235, -4.705], [-4.865, 5.235, -4.623], [-4.863, 3.259, -4.669], [-8.1, 5.235, -4.659], [-4.854, 8.468, -4.717], [-3.239, 2.62, -3.74], [0.0, 5.866, -3.74], [0.0, 2.62, -3.74], [0.0, 0.64, -3.74], [-3.239, 7.846, -3.74], [-3.239, 5.866, -3.74], [-6.478, 7.846, -3.74], [-6.478, 5.866, -3.74], [0.0, 5.233, -1.87], [0.0, 3.253, -1.87], [0.0, 0.008, -1.87], [-6.478, 8.479, -1.87], [-3.239, 5.233, -1.87], [-3.239, 3.253, -1.87], [-6.478, 5.233, -1.87], [-3.239, 8.479, -1.87], [-1.619, 2.62, -0.935], [1.619, 5.866, -0.935], [1.619, 2.62, -0.935], [-8.097, 5.866, -0.935], [-4.858, 2.62, -0.935], [-1.619, 5.866, -0.935], [-4.858, 7.846, -0.935], [-4.858, 5.866, -0.935], [1.619, 5.233, 0.935], [1.619, 3.253, 0.935], [-8.097, 5.233, 0.935], [-4.858, 8.479, 0.935], [-1.619, 5.233, 0.935], [-1.619, 3.253, 0.935], [-4.858, 5.233, 0.935], [-4.858, 3.253, 0.935], [0.0, 2.62, 1.87], [0.0, 0.64, 1.87], [-6.478, 7.846, 1.87], [-6.478, 5.866, 1.87], [-3.239, 2.62, 1.87], [0.0, 5.866, 1.87], [-3.239, 7.846, 1.87], [-3.239, 5.866, 1.87], [0.0, 0.008, 3.74], [-6.478, 8.479, 3.74], [-6.478, 5.233, 3.74], [-3.239, 8.479, 3.74], [0.0, 5.233, 3.74], [0.0, 3.253, 3.74], [-3.239, 5.233, 3.74], [-3.239, 3.253, 3.74], [1.621, 2.61, 4.644], [-8.094, 5.857, 4.68], [-4.857, 7.846, 4.654], [-4.864, 5.865, 4.671], [-1.622, 2.636, 4.676], [1.625, 5.881, 4.656], [-4.858, 2.604, 4.657], [-1.623, 5.852, 4.694], [-4.907, 5.201, 6.508], [1.657, 5.236, 6.507], [-8.096, 5.221, 6.536], [1.657, 3.255, 6.506], [-4.851, 8.467, 6.532], [-1.617, 5.256, 6.586], [-1.634, 3.272, 6.556], [-4.892, 3.224, 6.546], [0.052, 5.892, 7.422], [0.019, 2.646, 7.409], [-6.469, 7.827, 7.438], [-3.309, 5.808, 7.479], [-3.26, 7.784, 7.449], [-3.254, 2.63, 7.459], [0.021, 0.663, 7.474], [-6.487, 5.833, 7.532], [0.146, 3.372, 9.222], [-3.436, 5.115, 9.316], [-6.39, 8.552, 9.287], [0.218, 5.393, 9.318], [-6.532, 5.069, 9.338], [-9.655, 5.322, 9.345], [-3.29, 8.322, 9.379], [-3.403, 3.097, 9.411], [-1.628, 5.452, 9.961], [-1.582, 3.318, 10.117], [-8.027, 7.976, 10.149], [-1.731, 7.386, 10.199], [-4.93, 7.66, 10.21], [-8.021, 5.98, 10.281], [-1.461, 0.803, 10.349], [-4.971, 5.664, 10.435], [-1.126, 2.993, 12.005], [1.734, 3.385, 12.06], [-2.399, 7.152, 12.095], [-1.413, 1.211, 12.088], [-5.169, 8.084, 12.121], [-8.16, 5.902, 12.17], [-5.318, 5.025, 12.226], [0.168, 5.768, 12.517], [0.178, 3.935, 12.805], [-6.478, 8.959, 12.976], [-3.694, 7.882, 13.096], [-1.178, 6.636, 13.294], [0.086, 0.631, 13.978], [-7.18, 4.873, 14.112], [-4.918, 3.647, 14.197], [-2.607, 4.211, 14.609], [-7.719, 7.106, 14.729], [-5.099, 5.854, 14.761], [-0.304, 3.017, 14.9], [-2.913, 6.669, 15.22], [-5.416, 8.081, 15.255], [1.921, 4.113, 15.305], [-0.605, 5.306, 15.361], [-1.573, 1.177, 15.748], [-3.981, 2.377, 15.976], [-6.409, 3.706, 16.066], [-8.826, 5.044, 16.073], [-6.632, 5.983, 16.708], [0.656, 2.027, 16.818], [-1.823, 3.311, 16.806], [-4.188, 4.645, 16.705], [-4.438, 6.925, 17.311], [-6.867, 8.245, 17.332], [0.421, 4.306, 17.282], [-2.026, 5.609, 17.317], [-4.657, 9.161, 18.052], [2.59, 5.275, 17.993], [0.184, 6.549, 17.969], [-2.239, 7.855, 18.05], [-5.691, 4.905, 18.697], [-8.116, 6.204, 18.721], [-0.837, 2.288, 18.728], [-3.272, 3.587, 18.714], [-5.909, 7.169, 19.35], [1.374, 3.251, 19.339], [-1.068, 4.561, 19.324], [-3.499, 5.867, 19.333], [-3.714, 8.117, 20.066], [-6.151, 9.426, 20.03], [1.13, 5.511, 19.992], [-1.284, 6.809, 20.036], [-7.192, 5.164, 20.709], [0.097, 1.23, 20.715], [-2.301, 2.542, 20.72], [-4.732, 3.846, 20.7], [-4.968, 6.112, 21.374], [-7.409, 7.424, 21.376], [-0.108, 3.497, 21.35], [-2.513, 4.803, 21.351], [-5.217, 8.373, 22.092], [2.07, 4.467, 21.993], [-0.304, 5.744, 22.019], [-2.784, 7.038, 22.078]]}, "structure_relaxed_in_r2scan": {"lattice_angstrom": [[3.239, 5.226, 0.0], [-9.716, 5.226, 0.0], [4.345, -1.369, 36.188]], "species": ["Al", "Al", "Al", "Al", "Ni", "Ni", "Ni", "Ni", "Al", "Al", "Al", "Al", "Ni", "Ni", "Ni", "Ni", "Al", "Al", "Al", "O", "Zn", "Zn", "O", "O", "O", "Zn", "O", "Al", "Zn", "O", "O", "Zn", "Zn", "Zn", "Zn", "O", "O", "O", "O", "O", "O", "Zn", "Zn", "Zn", "Zn", "Zn", "O", "Zn", "O", "Zn", "O", "Zn", "O", "Zn", "O", "Zn", "O", "Zn", "O", "Zn", "O", "Zn", "O", "Zn", "O", "Zn", "O", "Zn", "O", "Zn", "O", "Zn", "O", "Zn", "O", "Zn", "O", "Zn", "O", "Zn", "O", "Zn", "O", "Zn", "O", "Zn", "O", "Zn", "O", "Zn", "O", "Zn", "O", "Zn", "O", "Zn", "O", "Zn", "O", "Zn", "O", "Zn", "O", "Zn", "O", "Zn", "O", "Zn", "O", "Zn", "Zn", "Zn", "O", "O", "Zn", "O", "O", "O", "Zn", "Zn", "O", "Zn", "Zn", "O", "O", "O", "Zn", "O", "Zn", "Zn", "Zn", "O", "O", "O", "Zn", "Zn", "Zn", "Zn", "O", "O", "O", "O", "O", "O", "Al", "O", "Zn", "Zn", "O", "Al", "Al", "Al", "Al", "Ni", "Ni", "Ni", "Al", "Al", "Al", "Ni", "Ni", "Ni", "Ni", "Ni", "Al", "Al", "Al", "Al", "Ni", "Ni", "Ni", "Ni", "Al", "Al", "Al", "Al", "Ni", "Ni", "Ni", "Ni", "Al", "Al", "Al", "Al", "Ni", "Ni", "Ni", "Ni", "Al", "Al", "Al", "Al", "Ni", "Ni", "Ni", "Ni", "Al", "Al", "Al", "Al", "Ni", "Ni", "Ni", "Ni"], "cartesian_positions_angstrom": [[2.364, 5.448, -13.52], [-4.894, 9.354, -13.532], [-2.488, 8.104, -13.466], [-0.128, 6.832, -13.447], [-8.283, 6.339, -12.864], [-1.109, 2.466, -12.869], [-3.517, 3.913, -12.789], [-5.855, 5.125, -12.686], [-6.115, 7.37, -12.159], [-1.363, 4.769, -12.152], [-3.63, 6.199, -12.073], [1.113, 3.317, -11.962], [0.818, 5.622, -11.703], [-6.381, 9.664, -11.659], [-4.073, 8.539, -11.385], [-1.623, 7.589, -11.257], [-0.813, 1.456, -10.381], [-5.336, 4.782, -10.388], [-8.043, 5.879, -10.352], [0.894, 2.392, -10.359], [-0.707, 5.999, -9.836], [-5.838, 8.39, -9.56], [-9.547, 5.509, -9.358], [-1.62, 2.732, -9.483], [-6.55, 5.728, -9.402], [-3.073, 7.61, -9.394], [-3.892, 4.852, -9.307], [-3.297, 3.151, -9.21], [0.074, 3.814, -9.22], [-6.407, 8.445, -7.647], [-3.245, 8.361, -7.553], [-6.524, 5.156, -7.503], [-6.513, 10.442, -7.432], [-0.044, 5.44, -7.431], [-3.325, 5.23, -7.38], [-3.264, 3.205, -7.383], [0.111, 3.392, -7.28], [-8.093, 5.836, -6.552], [-4.956, 5.837, -6.527], [1.634, 5.914, -6.519], [-1.732, 5.864, -6.478], [-7.998, 7.821, -6.594], [-1.527, 2.664, -6.561], [-4.888, 7.817, -6.566], [-1.674, 7.832, -6.485], [-1.618, 5.2, -4.627], [-1.623, 3.24, -4.654], [1.618, 5.213, -4.672], [1.646, 3.234, -4.689], [-4.863, 5.24, -4.646], [-4.864, 3.265, -4.65], [-8.099, 5.234, -4.671], [-4.854, 8.468, -4.706], [-3.239, 2.62, -3.74], [0.0, 5.866, -3.74], [0.0, 2.62, -3.74], [0.0, 0.64, -3.74], [-3.239, 7.846, -3.74], [-3.239, 5.866, -3.74], [-6.478, 7.846, -3.74], [-6.478, 5.866, -3.74], [0.0, 5.233, -1.87], [0.0, 3.253, -1.87], [0.0, 0.008, -1.87], [-6.478, 8.479, -1.87], [-3.239, 5.233, -1.87], [-3.239, 3.253, -1.87], [-6.478, 5.233, -1.87], [-3.239, 8.479, -1.87], [-1.619, 2.62, -0.935], [1.619, 5.866, -0.935], [1.619, 2.62, -0.935], [-8.097, 5.866, -0.935], [-4.858, 2.62, -0.935], [-1.619, 5.866, -0.935], [-4.858, 7.846, -0.935], [-4.858, 5.866, -0.935], [1.619, 5.233, 0.935], [1.619, 3.253, 0.935], [-8.097, 5.233, 0.935], [-4.858, 8.479, 0.935], [-1.619, 5.233, 0.935], [-1.619, 3.253, 0.935], [-4.858, 5.233, 0.935], [-4.858, 3.253, 0.935], [0.0, 2.62, 1.87], [0.0, 0.64, 1.87], [-6.478, 7.846, 1.87], [-6.478, 5.866, 1.87], [-3.239, 2.62, 1.87], [0.0, 5.866, 1.87], [-3.239, 7.846, 1.87], [-3.239, 5.866, 1.87], [0.0, 0.008, 3.74], [-6.478, 8.479, 3.74], [-6.478, 5.233, 3.74], [-3.239, 8.479, 3.74], [0.0, 5.233, 3.74], [0.0, 3.253, 3.74], [-3.239, 5.233, 3.74], [-3.239, 3.253, 3.74], [1.62, 2.607, 4.65], [-8.094, 5.855, 4.674], [-4.857, 7.845, 4.663], [-4.865, 5.865, 4.661], [-1.623, 2.636, 4.688], [1.626, 5.881, 4.648], [-4.857, 2.599, 4.667], [-1.623, 5.849, 4.69], [-4.908, 5.196, 6.51], [1.652, 5.232, 6.513], [-8.098, 5.218, 6.544], [1.655, 3.252, 6.497], [-4.853, 8.466, 6.527], [-1.617, 5.255, 6.604], [-1.637, 3.272, 6.556], [-4.894, 3.221, 6.541], [0.054, 5.896, 7.413], [0.019, 2.643, 7.424], [-6.473, 7.826, 7.451], [-3.316, 5.809, 7.465], [-3.262, 7.783, 7.467], [-3.257, 2.629, 7.482], [0.017, 0.663, 7.461], [-6.487, 5.833, 7.518], [0.154, 3.39, 9.21], [-3.441, 5.127, 9.332], [-6.392, 8.556, 9.275], [0.215, 5.406, 9.34], [-6.535, 5.071, 9.346], [-9.668, 5.324, 9.356], [-3.29, 8.325, 9.373], [-3.411, 3.112, 9.41], [-1.637, 5.478, 9.93], [-1.582, 3.309, 10.128], [-8.031, 7.974, 10.169], [-1.73, 7.407, 10.251], [-4.932, 7.668, 10.224], [-8.027, 5.981, 10.255], [-1.464, 0.852, 10.318], [-4.979, 5.67, 10.423], [-1.109, 2.998, 11.986], [1.751, 3.414, 12.031], [-2.371, 7.19, 12.131], [-1.386, 1.21, 12.096], [-5.15, 8.081, 12.11], [-8.169, 5.86, 12.168], [-5.344, 5.051, 12.246], [0.171, 5.765, 12.468], [0.196, 3.93, 12.808], [-6.469, 8.946, 12.993], [-3.703, 7.874, 13.149], [-1.149, 6.63, 13.331], [0.085, 0.617, 13.974], [-7.158, 4.874, 14.103], [-4.888, 3.642, 14.178], [-2.598, 4.234, 14.608], [-7.723, 7.1, 14.728], [-5.072, 5.854, 14.774], [-0.288, 3.008, 14.886], [-2.882, 6.67, 15.219], [-5.434, 8.096, 15.222], [1.918, 4.11, 15.299], [-0.581, 5.306, 15.363], [-1.553, 1.168, 15.77], [-3.968, 2.389, 15.982], [-6.401, 3.701, 16.055], [-8.821, 5.045, 16.068], [-6.628, 5.985, 16.664], [0.665, 2.033, 16.826], [-1.813, 3.321, 16.799], [-4.184, 4.66, 16.69], [-4.442, 6.934, 17.315], [-6.856, 8.241, 17.343], [0.431, 4.305, 17.29], [-2.031, 5.616, 17.315], [-4.659, 9.165, 18.037], [2.596, 5.279, 17.988], [0.187, 6.545, 17.964], [-2.237, 7.857, 18.044], [-5.696, 4.913, 18.69], [-8.105, 6.209, 18.728], [-0.832, 2.288, 18.73], [-3.28, 3.584, 18.715], [-5.9, 7.177, 19.39], [1.378, 3.263, 19.354], [-1.078, 4.557, 19.296], [-3.502, 5.864, 19.334], [-3.71, 8.118, 20.057], [-6.148, 9.433, 20.028], [1.119, 5.512, 19.991], [-1.29, 6.804, 20.04], [-7.19, 5.167, 20.728], [0.087, 1.23, 20.717], [-2.301, 2.536, 20.708], [-4.735, 3.849, 20.712], [-4.962, 6.103, 21.396], [-7.417, 7.42, 21.378], [-0.12, 3.493, 21.351], [-2.513, 4.791, 21.351], [-5.222, 8.364, 22.083], [2.048, 4.457, 21.978], [-0.317, 5.731, 22.048], [-2.78, 7.024, 22.08]]}}], "notes_on_the_results": {"notes": ["at electron barriers under 0.37 eV the Fermi level is inside r²SCAN's own conduction band, whose electrons may hold the barrier up", "a negative interface energy may mean that the two crystals gain by reacting, or may come from where a free chemical potential was put in its range. The barrier is that of the arrangements found, and another search could give a different one", "the search could add or remove atoms at the chemical potentials given, as if from a reservoir, and the interface energy includes what that gained; had the two crystals been their only source, with pure elements left over, the same cells would give 0.75 J/m², or less if those elements reacted in turn"]}, "run_times": ["structure search with the learned potential PET-MAD (204 atoms): 1,280 s on 16 vCPUs (AMD EPYC).", "r²SCAN relaxation in our DFT code (204 atoms): 251 s on 16 vCPUs (AMD EPYC).", "r²SCAN single point in our DFT code (204 atoms): 1,131 s on 16 vCPUs (Intel Xeon)."]}